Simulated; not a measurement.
{"formula": "Cs2LiNiI6", "space_group": "P-3m1", "property": "orbital make-up of the electronic states", "method": {"name": "r²SCAN+U+rVV10 (U = 2.4 eV on Ni), with Löwdin's projections of the states", "program": "our DFT code", "known_error": "In our tests on eleven compounds of Cr to Ni, VASP's U, which acts on other orbitals than our DFT code's, gave the d states 1 to 9 points more of the valence edge, in one made the lowest empty state another band's, and moved the d states' centre up by up to 0.4 eV and the anion's p down by up to 0.6 in the five where those were compared, while another choice of orbitals often changes a share by 10 to 60% of itself."}, "notes": ["Our DFT code projects the states on free atoms' orbitals, made orthogonal by Löwdin's method, and our own script averages over energy, so counts and shares are approximate.", "A shell's centre is the mean energy of the middle 80% of its filled states, over all its element's atoms, and its marks are the means around their 10% and 90% points. Its count includes its share of the bonds, so a formally empty shell has one too.", "Energies are from the Fermi level, and states are counted down to −12 eV, or −17 for Cs 5p and I 5p. A shell may have gaps between its marks, so its centre is a mean and needn't be a level. Weight in a distant band can pull a mark far out, and the centre too.", "The U lowers the filled states of the shell that it acts on and raises the empty ones, so these figures depend on its size.", "Densities of states are of both spins, and are converged to about 5%, except beside narrow peaks and in dips. Those at the Fermi level are averaged over about 0.1 eV, so beside a steep edge they take in its tail.", "The empty d shell of Cs isn't projected on, though those of Ca, Sr and Ba are. So the other atoms' figures take in part of that weight, and can read up to about a fifth higher than they would beside one of those three.", "The rest of the states lies in shells that aren't named, such as most elements' outer s, or in no orbital, as between the atoms. Most metals' empty p shells aren't projected on, so their neighbours' counts and shares take in part of that weight.", "These states are calculated without spin–orbit coupling, which would split Cs 5p and I 5p.", "The remaining notes are on the crystal's structure and ground state.", "r²SCAN+U+rVV10 can choose the wrong magnetic order, or give one to a crystal that really has none."], "caution": "The crystal's structure or ground state is in some doubt; see the notes after the results.", "values": {"filled_shells": {"Cs 5p": {"electrons_per_atom": 6.0, "centre_eV": -7.46, "lower_mark_eV": -7.5, "upper_mark_eV": -7.4}, "Ni 3d": {"electrons_per_atom": 8.5, "centre_eV": -3.68, "lower_mark_eV": -5.0, "upper_mark_eV": -1.8}, "I 5p": {"electrons_per_atom": 5.5, "centre_eV": -1.45, "lower_mark_eV": -3.2, "upper_mark_eV": -0.3}}, "states_at_the_fermi_level_per_eV_per_atom": 0.36, "mean_states_per_eV_per_atom_in_ranges_from_the_fermi_level": {"−1.5 to 0 eV": 1.23, "−0.3 to 0 eV": 1.25, "0 to 0.3 eV": 0.33, "0 to 1.5 eV": 0.067}, "shares_at_the_fermi_level_percent": {"I 5p": 96, "Ni 3d": 3, "the rest": 1}, "states_at_the_fermi_level_per_eV_per_atom_of_its_element": {"Ni 3d": 0.096, "I 5p": 0.57}}, "structure": {"cell": {"a": 7.876, "c": 6.909}, "sites": [["Cs", "2d", "1/3", "2/3", 0.2495], ["Li", "1a", 0, 0, 0], ["Ni", "1b", 0, 0, 0.5], ["I", "6i", 0.1643, 0.8357, 0.7318]], "relaxed_in": "r²SCAN+U+rVV10 (U = 2.4 eV on Ni)", "starting_structure": "a calculated one from the Alexandria database"}, "ground_state": {"method": "r²SCAN+U+rVV10", "program": "our DFT code", "energy_above_hull_meV_per_atom": 50, "magnetic_order": "antiferromagnetic", "kind_of_order_is_decided_in_this_method": false}, "notes_on_the_results": {"notes": ["Within 1.5 eV of the Fermi level the density of states, per eV and atom and averaged over about 0.1 eV, is highest (1.77) at −0.25 eV. It stays above half of that from −2.03 to −0.12 eV, which reaches beyond those 1.5 eV. Unaveraged, it is under 0.002, as in a gap or a very light band, from about +0.27 to +1.62 eV.", "The remaining notes are on the crystal's structure and ground state.", "The magnetic order is undecided, since the lowest states are too close to rank with confidence.", "The electrons with a U may settle in several states, and this is the lowest that a search found in this cell.", "The crystal comes out as a metal with its U, which suits insulators: a U favours moments, and an order of charges or orbitals that would open a gap can be missed.", "Spin–orbit coupling takes the ground state's density of states at the Fermi level from 0.36 to 0.62 per eV per atom. So large a change may come from a sharp peak, and is then unreliable."]}, "run_times": {"this_property": ["Our DFT code, r²SCAN+U+rVV10 single point with density of states (20 atoms, 75 k-points, 500-point k-mesh for the density of states, spin-polarised): 1.8 min on 16 vCPUs (Intel Xeon)."]}}